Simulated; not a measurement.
{"material": "amorphous In₆₈Sn₂₃Si₉ oxide", "nominal_atomic_percent": {"In": 25.56, "O": 62.41, "Si": 3.38, "Sn": 8.65}, "how_its_cells_were_made": "The learned potential PET-MAD-S 1.6 cooled 6 melts of about 102 atoms (starting temperature 3500 to 4200 K) at 76 to 93 K/ps, with its pressure corrected to DFT's, to 45% of their starting temperature, and then to 300 K in a few ps. VASP, in r²SCAN+rVV10 without spin, then relaxed each glass's atoms and volume at 0 K. Springs kept the hot anions from pairing. So fast a quench leaves more disorder than a real glass has, and the composition may really crystallise or unmix.", "cell": "Number 3 of 6. One cell's values scatter about the glass's.", "atoms_in_the_cell": {"In": 26, "O": 63, "Si": 3, "Sn": 9}, "structure": {"method": "A learned potential's quench, last relaxed in r²SCAN+rVV10 by our DFT code.", "cubic_cell_side_angstrom": 10.896, "positions_angstrom": {"In": [[0.86, 10.07, 7.04], [8.78, 0.32, 7.41], [9.7, 7.8, 8.07], [8.61, 8.55, 0.13], [7.88, 5.46, 5.97], [6.13, 2.68, 7.25], [3.0, 8.02, 4.08], [10.74, 3.1, 3.78], [5.1, 5.1, 4.13], [3.95, 3.79, 9.46], [1.5, 2.51, 6.83], [0.99, 6.04, 6.37], [1.06, 8.43, 1.23], [6.32, 7.88, 3.07], [6.8, 5.79, 10.51], [6.65, 10.49, 5.31], [5.43, 3.16, 1.18], [6.09, 0.41, 9.5], [6.33, 10.89, 1.88], [1.74, 2.6, 0.96], [2.97, 0.91, 9.27], [8.24, 2.71, 10.35], [2.42, 7.93, 8.83], [4.67, 8.65, 0.09], [9.59, 8.43, 4.73], [3.03, 5.85, 1.25]], "O": [[2.59, 5.97, 7.95], [5.18, 9.23, 1.97], [2.99, 3.27, 5.48], [8.63, 4.8, 0.52], [0.15, 4.14, 7.06], [9.38, 9.61, 9.21], [7.4, 6.94, 1.41], [10.49, 4.83, 2.27], [9.47, 6.8, 6.22], [8.43, 4.32, 7.67], [3.76, 6.27, 5.31], [2.0, 9.79, 5.26], [0.62, 4.96, 4.56], [6.38, 3.81, 5.45], [1.92, 3.3, 2.95], [3.12, 1.09, 3.94], [6.94, 9.92, 7.44], [9.43, 1.16, 0.12], [1.48, 6.63, 2.36], [4.25, 8.27, 7.74], [9.78, 9.59, 6.48], [1.54, 4.61, 0.23], [10.58, 9.84, 0.72], [6.98, 6.12, 4.04], [7.99, 7.25, 9.27], [10.73, 0.91, 8.01], [2.27, 2.87, 8.7], [10.39, 5.86, 8.9], [3.69, 2.4, 0.31], [4.67, 9.36, 4.82], [6.4, 6.81, 6.9], [0.58, 1.56, 5.09], [10.09, 3.52, 9.62], [0.84, 7.91, 7.43], [10.41, 7.26, 0.32], [7.94, 1.36, 5.77], [6.66, 9.37, 10.2], [6.91, 3.86, 2.53], [0.91, 7.37, 4.6], [2.19, 9.44, 2.65], [0.55, 1.27, 2.28], [4.35, 6.73, 2.79], [6.49, 3.79, 10.2], [5.33, 7.06, 9.73], [1.41, 1.03, 10.64], [9.7, 6.85, 3.3], [6.53, 1.43, 0.48], [4.85, 1.9, 8.73], [2.54, 0.57, 7.15], [1.48, 9.81, 9.11], [10.36, 10.05, 3.56], [5.06, 4.51, 7.84], [8.13, 9.89, 1.72], [2.72, 7.69, 0.05], [6.31, 1.01, 3.62], [9.02, 1.94, 2.97], [4.43, 3.37, 3.22], [7.6, 1.61, 8.58], [7.57, 8.94, 4.36], [4.57, 4.98, 0.33], [8.84, 4.16, 4.36], [4.24, 10.34, 9.93], [5.3, 0.97, 6.19]], "Si": [[9.94, 4.4, 8.23], [0.32, 6.13, 3.45], [3.09, 2.78, 3.96]], "Sn": [[3.71, 0.01, 5.63], [9.64, 0.3, 1.99], [10.78, 0.06, 9.9], [6.37, 8.25, 8.39], [10.55, 5.27, 0.05], [1.26, 0.05, 3.73], [4.44, 6.27, 7.18], [7.49, 2.57, 4.15], [8.39, 5.35, 2.57]]}}, "density": {"method": "The volume that VASP's r²SCAN+rVV10 gave after the learned potential's quench.", "known_error": "It was 4% from the measured density (root mean square) in 45 oxide glasses and dense films.", "g_per_cm3": 6.6}, "thermal_conductivity": {"method": "Calculated by the harmonic theory of Allen and Feldman, in r²SCAN+rVV10 without spin, by our plane-wave PAW DFT code. That relaxed the cell's atoms again at its volume, to 0.003 eV/Å, and found its force constants by perturbation theory, at 500 eV and Γ. They were interpolated to 4×4×4 wavevectors, with the long-ranged forces of the Born charges. A mode's diffusivity sums its couplings to the others by the heat flux, and we gave that sum's delta function a Gaussian's standard deviation of 1.1 meV, which is four spacings of the lower half of the modes. The modes have Bose–Einstein statistics, and the structure is frozen at every temperature. Anharmonicity, the long free paths of sound waves, any electrons' heat and a film's interfaces are left out.", "known_error": "It usually reads low, and it failed its check on films. For about 55 bulk oxide glasses at room temperature, it gave a median 0.8 of the measured value, and 0.65 to 1.1 for eight in ten. About a quarter of those were measured as diffusivities, which we multiplied by our own heat capacities. For 19 oxide and nitride films the median was 0.8 too, but that range was 0.5 to 1.6, and it predicted the changes between one laboratory's films no better than assuming none. In–Zn and In–Ga–Zn oxides read 0.45 to 0.75, and no oxide of Hf or Zr could be checked. Other temperatures are nearly unchecked, and the cold values can be much lower still, as Si₃N₄'s was at 100 K.", "at_300_k_w_per_m_k": 0.742, "along_x_y_and_z_at_300_k_w_per_m_k": [0.724, 0.745, 0.758], "by_temperature_w_per_m_k": {"100 K": 0.406, "150 K": 0.539, "200 K": 0.633, "250 K": 0.697, "300 K": 0.742, "400 K": 0.796, "500 K": 0.825, "600 K": 0.842}}, "dielectric_response": {"method": "Perturbation theory in r²SCAN+rVV10 by our DFT code, on a shifted 2×2×2 mesh, with the ions' part from the harmonic modes at Γ. One soft mode can dominate that part in a cell.", "known_error": "These weren't themselves checked against measurements. In 356 oxide cells both constants were a median 2% above those of a method in VASP, whose static constant erred by about 25% against measured oxides. That one was 1.6 to 1.8 times too high for five of nine films with much La or Zr, and only 0.4 to 0.6 of the four highest measured constants, those of Nb₂O₅, SrTa₂O₆, LaLuO₃ and a bismuth borate.", "electronic_dielectric_constant": 4.27, "static_dielectric_constant": 13.9, "mean_born_charges_e": {"In": 3.33, "O": -2.1, "Si": 3.29, "Sn": 3.96}}, "run_times": ["r²SCAN+rVV10 relaxation, perturbation theory with a field and Allen–Feldman sums in our DFT code (101 atoms): 826 s on 16 vCPUs (AMD EPYC)."]}